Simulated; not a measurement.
{"formula": "Y3TiPt12", "space_group": "P4/mmm", "property": "relaxed structure and formation energy", "method": {"name": "r²SCAN", "program": "our DFT code", "known_error": "On alloys and other crystals with few anions or none in our tests, it missed measured formation enthalpies by 0.05 eV per atom and volumes by 1.5% on average. Its competing phases and elements may have used any of our builds. Put on one zero, their energies agreed within 0.13 meV per atom in nine of ten, but about one magnetic run in fifty ended in another state."}, "notes": ["A learned potential took the relaxation's first steps, and DFT finished it. No distortion of lower symmetry was looked for, except any that an order of spins or orbitals brings, so the crystal may be unstable against one.", "The values with spin–orbit coupling rest on a further run, with no atom moved. All the others leave it out. In our tests on six compounds, our DFT code and VASP differed by 0.01 eV per atom on average in the coupling's effect on the formation energy.", "The hull is built from a list of measured and predicted phases of these elements, in the same method. Most of those were relaxed by a learned potential and then loosely by DFT, which in a few left the potential's cell as it was.", "In our tests the cohesive energies of 22 transition metals missed by 0.4 eV per atom on average, and a compound carries its elements' errors in proportion.", "The states at the Fermi level are averaged over about 0.1 eV.", "A label such as Y1 counts that element's sites, in the structure's order.", "The formation energy is relative to hcp Y (ferromagnetic in r²SCAN, unlike the real metal; the moments lower that metal by about 40 meV per Y atom), ω-Ti (lower in r²SCAN than its usual form) and fcc Pt.", "Our list of phases has no other structure of this formula, so none was compared."], "structure": {"cell": {"a": 4.052, "c": 16.212}, "sites": [["Y", "1a", 0, 0, 0], ["Y", "2g", 0, 0, 0.2542], ["Ti", "1b", 0, 0, 0.5], ["Pt", "1c", 0.5, 0.5, 0], ["Pt", "1d", 0.5, 0.5, 0.5], ["Pt", "2h", 0.5, 0.5, 0.2571], ["Pt", "4i", 0, 0.5, 0.1281], ["Pt", "4i", 0, 0.5, 0.3863]], "relaxed_in": "r²SCAN", "before_relaxation": {"source": "a calculated one from the Alexandria database", "space_group": "P4/mmm", "cell": {"a": 4.082, "c": 16.344}, "sites": [["Y", "1a", 0, 0, 0], ["Y", "2g", 0, 0, 0.2539], ["Ti", "1b", 0, 0, 0.5], ["Pt", "1c", 0.5, 0.5, 0], ["Pt", "1d", 0.5, 0.5, 0.5], ["Pt", "2h", 0.5, 0.5, 0.257], ["Pt", "4i", 0, 0.5, 0.1279], ["Pt", "4i", 0, 0.5, 0.3861]]}}, "values": {"formation_energy_eV_per_atom": -1.027, "energy_above_hull_meV_per_atom": 2, "cohesive_energy_eV_per_atom": 6.35, "band_gap_eV": 0.0, "states_at_fermi_level_per_eV_per_atom": 0.59, "unenhanced_sommerfeld_coefficient_mJ_per_K2_per_mol_of_atoms": 1.39, "density_g_per_cm3": 16.57, "volume_Å3_per_atom": 16.63, "magnetic_order": "none", "formation_energy_with_spin_orbit_eV_per_atom": -0.988, "band_gap_with_spin_orbit_eV": 0.0, "states_at_fermi_level_with_spin_orbit_per_eV_per_atom": 0.61, "dimensions_of_bonding": 3, "is_polar": false, "nearest_neighbours_Å": {"Pt–Pt": 2.74, "Ti–Pt": 2.74, "Y–Pt": 2.87}, "neighbours": {"Y1 and Y2": "12 Pt at 2.87 to 2.95 Å [cuboctahedron]", "Ti": "12 Pt (8 at 2.74 and 4 at 2.87 Å) [cuboctahedron]", "Pt1 and Pt3": "4 Y at 2.87 Å and 8 Pt at 2.90 to 2.91 Å [cuboctahedron]", "Pt2": "8 Pt at 2.74 Å and 4 Ti at 2.87 Å [cuboctahedron]", "Pt4": "8 Pt (4 at 2.87, 2 at 2.90 and 2 at 2.91 Å) and 4 Y (2 at 2.88 and 2 at 2.90 Å) [cuboctahedron]", "Pt5": "2 Ti at 2.74 Å, 8 Pt (2 at 2.74, 4 at 2.87 and 2 at 2.91 Å) and 2 Y at 2.95 Å [cuboctahedron]"}, "shortest_distances_of_other_pairs_Å": {"Y–Ti": 3.98}, "lowest_mixture_of_other_formulas": [{"formula": "YPt3", "space_group": "Pm-3m", "share_of_atoms": 0.5, "formation_energy_eV_per_atom": -1.057, "structure_is_from": "the Materials Project"}, {"formula": "YTiPt6", "space_group": "P4/mmm", "share_of_atoms": 0.5, "formation_energy_eV_per_atom": -1.001, "structure_is_from": "Alexandria"}], "energy_above_that_mixture_meV_per_atom": 2}, "notes_on_the_results": {"notes": ["The relaxed crystal is itself among the listed phases, one from Alexandria.", "No lower state came from starting with parallel spins."]}, "run_times": {"relaxation_and_ground_state": ["The learned potential PET-MAD, first guess at the structure, which DFT may not use (16 atoms): 12 s on 4 vCPUs (AMD EPYC).", "Our DFT code, r²SCAN single point, 4 runs (16 atoms): from 15 s (144 k-points, light settings) to 42 s (144 k-points, spin-polarised, light settings) on 4 vCPUs, summing to 1.9 min.", "Our DFT code, r²SCAN single point (16 atoms, 864 k-points): 21 s on 16 vCPUs (AMD EPYC).", "Our DFT code, r²SCAN relaxation, 2 runs (16 atoms): 14 s (243 k-points, 5 steps) and 36 s (864 k-points, 4 steps) on 16 vCPUs (AMD EPYC).", "Our DFT code, r²SCAN single point with band energies (16 atoms, 196 k-points, bands at 103 k-points): 14 s on 16 vCPUs (AMD EPYC).", "Our DFT code, r²SCAN single point with density of states (16 atoms, 98 k-points, 784-point k-mesh for the density of states): 12 s on 16 vCPUs (Intel Xeon).", "Our DFT code, r²SCAN+SOC single point with density of states (16 atoms, 98 k-points, 784-point k-mesh for the density of states): 65 s on 16 vCPUs (Intel Xeon).", "Together these used 51 vCPU-minutes."]}}